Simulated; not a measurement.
{"title": "Electromigration barriers: the W vacancy on W(111)", "crystal": {"formula": "W", "structure": "bcc", "space group": "Im-3m (229)", "r²SCAN conventional cell's edges in Å, and its angles": [3.169, 3.169, 3.169, 90.0, 90.0, 90.0]}, "face": "An ideal cut, bare and relaxed, with no search for a reconstruction.", "method": "Plane-wave PAW DFT, in a periodic slab of 99 atoms, 8.9 Å thick, with its lowest layers held, about 15 Å of vacuum and a dipole correction, at the perfect crystal's lattice at 0 K, with no spin–orbit coupling or zero-point energy. The learned potential PET-MAD proposed the starting structures, and gives none of the values. Structures and vibrations are r²SCAN's, without spin, with 0.25 eV of Gaussian smearing and k-points about 0.23 Å⁻¹ apart. Energies are single points on an interpolated mesh that is twice as fine, extrapolated from 0.15 eV of smearing to none, each with a search for lower electronic and magnetic states at 0.27 Å⁻¹. PBEsol and RPBE take those structures, scaled to their own volumes of the crystal. The smooth cutoff's middle is 360 eV in r²SCAN and 360 eV in the others.", "lab_check": "This method missed its lab check. The main method differed from 11 measured barriers of a metal's own adatom, on faces of Al, Cu, Ir, Rh and W, by 22% on average (9 too high), and gave no value for 1 more. Our limit for passing is 20%. Vacancies, formation energies and compounds' faces are unchecked.", "our_tests": "In r²SCAN, on pure metals, larger slabs moved 47 defects' easiest barriers on average by 5% of their mean size (0.29 eV at most, and 8 by over 10%), their formation energies by 10% (0.22 eV, and 22), and 39 activation energies by 4% (0.28 eV, and 7). Denser k-points moved barriers and activation energies by under 1% on average, and δD's prefactor by up to twofold. Compounds' faces weren't tested so. A search can miss a lower form or route. ", "about": "As this defect travels it carries 1 W atom the other way. A migration barrier is the highest saddle of the lowest route found on which the defect advances without end, over the lowest form that has the same atoms, which needn't lie on that route. How much it carries depends on its number too, so the activation energy adds its formation energy, with atoms taken from or given to the bulk. δD is its number per area in equilibrium, with its vibrations' entropy, times its diffusion coefficient and an atom's volume, on a terrace with no steps or thermal expansion. Neither δD nor the activation energy is given where it forms for under 0.15 eV in this slab, since a face with so cheap a defect wouldn't stay as it was cut. Rates are from classical harmonic transition-state theory, with the forms in equilibrium with each other, and are poor for barriers under about 0.15 eV. All methods use r²SCAN's vibrations of all the free atoms, in which any mode under 0.7 THz counts as that, but for a saddle's unstable one. Diffusion is that of a walk on the listed hops. A hop with no prefactor of its own takes that of r²SCAN's limiting one, and a form with no vibrations of its own takes the entropy of r²SCAN's lowest. The walk's count of parallel paths can be threefold off. The temperatures stand for a working chip, an accelerated test and the hottest step in making its wiring, at zero pressure. The current's force isn't calculated here. Lengths are in Å, volumes in Å³, charges in e and moments in μB. Bader charges are rough, and are left out where the program found their basins unstable.", "search": {"about": "The potential tried hops of near atoms into an empty site, and of two in a chain where one alone fell back. The defect had to stay within about 5 Å across, with at most three further misplaced atoms or empty sites, and no deeper than 1.6 Å. That width left out its displaced neighbours. A second search, from another seed, went on from the first. It sought no saddle over 7 eV. r²SCAN screened the likely hops by single points, and refined the lowest routes by climbing-image elastic bands.", "on the potential": {"forms": 5, "elastic bands": 22}, "in r²SCAN": {"single points": 5, "relaxations": 3, "elastic bands": 2}}, "formation energy of its lowest form, eV": {"PBEsol": 0.8}, "supercell": [[13.4449, 0.0, 0.0], [6.7224, 11.6436, 0.0], [0.0, 0.0, 24.0]], "top layers of the clean face, in r²SCAN": {"W": {"mean Bader charge": -0.03}}, "forms, with energies over each method's lowest": [{"form": 1, "energy, eV": {"r²SCAN": 0.0, "PBEsol": 0.0, "RPBE": 0.0}, "in r²SCAN": {"parts": [{"part": "W vacancy", "site's depth under the top": 0.0, "neighbours": {"W": "1 at 2.32, 3 at 2.72, 3 at 3.01"}, "neighbours in the perfect cell": {"W": "1 at 2.48, 3 at 2.69, 3 at 2.96"}}], "structure": {"elements, in order": "W98", "positions": [[2.2408, 1.2937, 6.5], [0.0, 0.0, 7.4148], [4.4816, 2.5875, 8.3296], [2.2408, 1.2937, 9.2444], [0.0, 0.0, 10.1592], [4.4816, 5.1749, 6.5], [2.2408, 3.8812, 7.4148], [6.7224, 6.4687, 8.3296], [4.4816, 5.1749, 9.2444], [2.2408, 3.8812, 10.1592], [6.7224, 9.0561, 6.5], [4.4816, 7.7624, 7.4148], [8.9633, 10.3499, 8.3296], [6.7224, 9.0561, 9.2444], [4.4816, 7.7624, 10.1592], [6.7224, 1.2937, 6.5], [4.4816, 0.0, 7.4148], [8.9633, 2.5875, 8.3296], [6.7224, 1.2937, 9.2444], [4.4816, 0.0, 10.1592], [8.9633, 5.1749, 6.5], [6.7224, 3.8812, 7.4148], [11.2041, 6.4687, 8.3296], [8.9633, 5.1749, 9.2444], [6.7224, 3.8812, 10.1592], [11.2041, 9.0561, 6.5], [8.9633, 7.7624, 7.4148], [13.4449, 10.3499, 8.3296], [11.2041, 9.0561, 9.2444], [8.9633, 7.7624, 10.1592], [11.2041, 1.2937, 6.5], [8.9633, 0.0, 7.4148], [13.4449, 2.5875, 8.3296], [11.2041, 1.2937, 9.2444], [8.9633, 0.0, 10.1592], [13.4449, 5.1749, 6.5], [11.2041, 3.8812, 7.4148], [15.6857, 6.4687, 8.3296], [13.4449, 5.1749, 9.2444], [11.2041, 3.8812, 10.1592], [15.6857, 9.0561, 6.5], [13.4449, 7.7624, 7.4148], [17.9265, 10.3499, 8.3296], [15.6857, 9.0561, 9.2444], [13.4449, 7.7624, 10.1592], [4.4774, 2.585, 11.0891], [2.2359, 1.2909, 12.0291], [0.0, 0.0, 13.0741], [4.4669, 2.5789, 13.9139], [2.26, 1.3049, 14.6345], [6.7224, 6.4735, 11.0891], [4.4859, 5.1725, 12.0182], [2.236, 3.8878, 12.9043], [6.7225, 6.4857, 13.9139], [4.4931, 5.1683, 14.661], [2.2241, 3.8898, 15.3856], [8.9524, 10.3561, 11.1017], [6.7224, 9.0617, 12.0291], [4.4735, 7.7633, 12.9043], [8.9767, 10.3421, 13.8817], [6.7224, 9.0339, 14.6345], [4.4659, 7.7726, 15.3856], [8.9675, 2.585, 11.0891], [6.7225, 1.2987, 12.0182], [4.4849, -0.0075, 12.9043], [8.9781, 2.5789, 13.9139], [6.7225, 1.3069, 14.6611], [4.4809, -0.0189, 15.3856], [11.2055, 6.4695, 11.0872], [8.9589, 5.1724, 12.0182], [6.7224, 3.8812, 12.9163], [11.209, 6.4715, 13.9529], [8.9519, 5.1683, 14.6611], [6.7225, 3.8812, 15.3958], [13.4449, 10.3482, 11.0872], [11.2099, 9.0528, 12.0149], [8.9714, 7.7633, 12.9043], [13.4449, 10.3442, 13.9529], [11.2016, 9.0576, 14.6665], [8.9792, 7.7725, 15.3856], [13.4449, 2.575, 11.1016], [11.2089, 1.2909, 12.0292], [8.9599, -0.0076, 12.9043], [13.4449, 2.603, 13.8817], [11.1849, 1.3048, 14.6346], [8.9643, -0.0189, 15.3856], [15.6842, 6.4695, 11.0872], [13.4449, 5.1817, 12.0149], [11.2089, 3.8879, 12.9043], [15.6808, 6.4715, 13.9528], [13.445, 5.172, 14.6664], [11.2209, 3.8899, 15.3856], [17.9373, 10.3561, 11.1016], [15.6799, 9.0527, 12.0149], [13.4448, 7.7624, 12.9085], [17.9131, 10.3421, 13.8817], [15.6884, 9.0575, 14.6664], [13.445, 7.7624, 15.3969]]}}}, {"form": 2, "energy, eV": {"r²SCAN": 1.15, "PBEsol": 1.15, "RPBE": 1.03}, "in r²SCAN": {"parts": [{"part": "W vacancy", "site's depth under the top": 0.7}]}}, {"form": 3, "energy, eV": {"r²SCAN": 1.68, "PBEsol": 1.78, "RPBE": 1.54}, "in r²SCAN": {"parts": [{"part": "W vacancy", "site's depth under the top": 0.0}, {"part": "W vacancy", "site's depth under the top": 0.0}, {"part": "W adatom", "height over the top": 0.74, "straight beneath": "W, 2.4 down", "neighbours": {"W": "1 at 2.40, 1 at 2.51, 2 at 2.85, 1 at 3.11"}}], "the parts' distances from each other": [4.48, 2.78, 2.79]}}], "hops, with energies likewise": [{"hop": 1, "from form": 1, "to form": 2, "moves": ["W goes 2.51 Å, from W's site to W's site"], "saddle, eV": {"r²SCAN": 2.13, "PBEsol": 2.02, "RPBE": 1.93}, "r²SCAN Vineyard prefactor from form 1, THz": 72.0}, {"hop": 2, "from form": 1, "to form": 3, "moves": ["W goes 2.78 Å, from W's site to off the sites"], "saddle, eV": {"r²SCAN": 2.18, "PBEsol": 2.23, "RPBE": 2.01}, "r²SCAN Vineyard prefactor from form 1, THz": 5.3}], "directions": {"in any direction": {"the hops in one period of r²SCAN's route, each in some orientation and sense": [1, 1], "limiting hop": {"r²SCAN": 1, "PBEsol": 1, "RPBE": 1}, "migration barrier, eV": {"r²SCAN": 2.13, "PBEsol": 2.02, "RPBE": 1.93, "spread": "0.21 eV, or 10% of their mean size"}, "activation energy, with its formation, eV": {"r²SCAN": 2.89, "PBEsol": 2.82, "RPBE": 2.64, "spread": "0.25 eV, or 9% of their mean size"}, "rates": {"r²SCAN unstable mode, i THz": 1.9, "r²SCAN Vineyard prefactor from form 1, in the fixed cell, THz": 72.0, "log10 of the passages over one such saddle each way, per second, over the number of defects in the lowest form": {"100 °C": {"r²SCAN": -14.9, "PBEsol": -13.5, "RPBE": -12.1, "spread": 2.8}, "300 °C": {"r²SCAN": -4.9, "PBEsol": -3.9, "RPBE": -3.1, "spread": 1.8}, "400 °C": {"r²SCAN": -2.1, "PBEsol": -1.3, "RPBE": -0.6, "spread": 1.5}}}, "log10 of the defect's own diffusion coefficient at 300 °C, in cm²/s": {"r²SCAN": -19.9, "PBEsol": -18.9, "RPBE": -18.1}, "log10 of δD, in cm³/s": {"100 °C": {"r²SCAN": -47.9, "PBEsol": -47.0, "RPBE": -44.6, "spread": 3.3}, "300 °C": {"r²SCAN": -34.2, "PBEsol": -33.7, "RPBE": -32.1, "spread": 2.1}, "400 °C": {"r²SCAN": -30.5, "PBEsol": -30.0, "RPBE": -28.6, "spread": 1.9}}, "limiting saddle, in r²SCAN": {"moving atoms": [{"element": "W", "off the straight line": 0.02, "neighbours": {"W": "1 at 2.50, 2 at 2.56, 1 at 3.09, 2 at 3.15"}, "Bader charge": -0.14}], "structure": {"elements, in order": "W98", "positions": [[2.2408, 1.2937, 6.5], [0.0, 0.0, 7.4148], [4.4816, 2.5875, 8.3296], [2.2408, 1.2937, 9.2444], [0.0, 0.0, 10.1592], [4.4816, 5.1749, 6.5], [2.2408, 3.8812, 7.4148], [6.7224, 6.4687, 8.3296], [4.4816, 5.1749, 9.2444], [2.2408, 3.8812, 10.1592], [6.7224, 9.0561, 6.5], [4.4816, 7.7624, 7.4148], [8.9633, 10.3499, 8.3296], [6.7224, 9.0561, 9.2444], [4.4816, 7.7624, 10.1592], [6.7224, 1.2937, 6.5], [4.4816, 0.0, 7.4148], [8.9633, 2.5875, 8.3296], [6.7224, 1.2937, 9.2444], [4.4816, 0.0, 10.1592], [8.9633, 5.1749, 6.5], [6.7224, 3.8812, 7.4148], [11.2041, 6.4687, 8.3296], [8.9633, 5.1749, 9.2444], [6.7224, 3.8812, 10.1592], [11.2041, 9.0561, 6.5], [8.9633, 7.7624, 7.4148], [13.4449, 10.3499, 8.3296], [11.2041, 9.0561, 9.2444], [8.9633, 7.7624, 10.1592], [11.2041, 1.2937, 6.5], [8.9633, 0.0, 7.4148], [13.4449, 2.5875, 8.3296], [11.2041, 1.2937, 9.2444], [8.9633, 0.0, 10.1592], [13.4449, 5.1749, 6.5], [11.2041, 3.8812, 7.4148], [15.6857, 6.4687, 8.3296], [13.4449, 5.1749, 9.2444], [11.2041, 3.8812, 10.1592], [15.6857, 9.0561, 6.5], [13.4449, 7.7624, 7.4148], [17.9265, 10.3499, 8.3296], [15.6857, 9.0561, 9.2444], [13.4449, 7.7624, 10.1592], [4.4677, 2.5794, 11.11], [2.2265, 1.2855, 12.0694], [-0.0061, -0.0035, 12.9482], [4.4013, 2.5411, 14.0231], [1.2758, 0.7365, 14.9631], [6.7225, 6.4707, 11.0918], [4.4902, 5.1714, 12.023], [2.2427, 3.8911, 12.8577], [6.7169, 6.4875, 13.9374], [4.4751, 5.165, 14.6708], [2.2779, 3.7098, 15.2935], [8.9593, 10.356, 11.0869], [6.7346, 9.0441, 12.0301], [4.4846, 7.7685, 12.9107], [9.0161, 10.3023, 13.8748], [6.7432, 9.0716, 14.6577], [4.4913, 7.784, 15.3925], [8.9651, 2.5865, 11.0918], [6.7237, 1.3029, 12.023], [4.4911, -0.0033, 12.8576], [8.9768, 2.5732, 13.9374], [6.7105, 1.293, 14.6708], [4.3516, 0.1178, 15.2935], [11.2094, 6.4717, 11.0914], [8.9575, 5.1716, 12.0259], [6.7138, 3.8762, 12.9087], [11.2132, 6.474, 13.966], [8.9499, 5.1672, 14.6675], [6.688, 3.8613, 15.3781], [13.4508, 10.3497, 11.0923], [11.2195, 9.0432, 12.0218], [8.9779, 7.7464, 12.9056], [13.4439, 10.367, 13.9588], [11.2315, 9.0756, 14.6841], [8.9886, 7.769, 15.382], [13.4482, 2.5809, 11.0869], [11.1997, 1.3103, 12.0301], [8.97, -0.0005, 12.9108], [13.4302, 2.657, 13.8747], [11.2279, 1.304, 14.6577], [8.9868, -0.0024, 15.3925], [15.6885, 6.4739, 11.0923], [13.4413, 5.1948, 12.0218], [11.1975, 3.9019, 12.9056], [15.7, 6.4593, 13.9588], [13.4754, 5.189, 14.6841], [11.2225, 3.8998, 15.382], [17.9355, 10.3551, 11.0902], [15.6866, 9.0567, 12.0182], [13.4603, 7.7713, 12.9234], [17.929, 10.3513, 13.8817], [15.7016, 9.0653, 14.667], [13.47, 7.777, 15.4097]]}}}}, "repeated in a thicker slab of 135 sites, with no vibrations": {"formation energy, eV": {"r²SCAN": 0.69, "RPBE": 0.64}, "migration barrier, eV": {"in any direction": {"r²SCAN": 2.1, "PBEsol": 2.02, "RPBE": 1.91}}}, "for reference, copper's vacancy on (111), calculated alike": {"migration barrier, eV": {"r²SCAN": 0.74, "PBEsol": 0.75, "RPBE": 0.63}, "activation energy, with its formation, eV": {"r²SCAN": 1.61, "PBEsol": 1.68, "RPBE": 1.35}}, "run_times": ["r²SCAN relaxation of the crystal, and its stresses in each functional, in the DFT code (1 atoms): 14 s on 16 vCPUs (AMD EPYC).", "r²SCAN relaxation of the clean face in the DFT code, 2 runs (11 to 15 atoms): 9 to 32 s each on 16 vCPUs (AMD EPYC, Intel Xeon).", "r²SCAN relaxation, 7 runs (98 to 134 atoms): 9 to 13 s each on one H100.", "r²SCAN single point, with a search for lower electronic states, in the DFT code, 12 runs (98 to 135 atoms): 26 to 49 s each on one H100.", "PBEsol single point, with a search for lower electronic states, in the DFT code, 12 runs (98 to 135 atoms): 17 to 36 s each on one H100.", "RPBE single point, with a search for lower electronic states, in the DFT code, 12 runs (98 to 135 atoms): 18 to 42 s each on one H100.", "r²SCAN vibrations in the DFT code (99 atoms): 23 s on one H100.", "search for forms and paths on a learned potential, 3 runs (98 to 134 atoms): 277 to 1,061 s each on 16 vCPUs (AMD EPYC).", "r²SCAN single points on proposed structures in the DFT code (98 atoms): 13 s on one H100.", "r²SCAN climbing-image elastic band in the DFT code, 4 runs (98 to 134 atoms): 43 to 63 s each on one H100.", "r²SCAN vibrations, for some of the atoms, in the DFT code, 9 runs (98 atoms): 1,361 to 11,541 s each on 16 vCPUs (AMD EPYC, Intel Xeon, Intel Xeon 6975P-C).", "r²SCAN relaxation (135 atoms): 81 s on 16 vCPUs (Intel Xeon).", "r²SCAN single points on proposed structures in the DFT code (134 atoms): 266 s on 16 vCPUs (AMD EPYC)."]}